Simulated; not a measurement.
{"formula": "Hg2SnCl2", "space_group": "R-3m", "property": "electric field gradients and quadrupole couplings", "method": {"name": "r²SCAN+rVV10", "program": "dft", "known_error": "These runs use's own PAW data, which differ from the ground state's."}, "notes": ["The gradients are for atoms at rest. Vzz is the tensor's principal value of largest size. A coupling is the size of eQVzz/h, for the isotope's tabulated quadrupole moment Q (Stone, IAEA, INDC(NDS)-0833, 2021).", "Spin–orbit coupling is left out, which can move the gradients at and beside Hg and Sn. In our tests it moved some heavy elements' by next to nothing, and Bi's in Bi₂Se₃ by over half.", "We haven't compared a gradient at Hg with measurement, so the known error doesn't cover it.", "The remaining notes are on the crystal's structure and ground state.", "The gap in r²SCAN+rVV10 is typically 20 to 30% too narrow, by our tests."], "values": {"sites": {"Hg": {"Vzz_1e21_V_per_m2": -2.38, "asymmetry": 0.0, "Vzz_axis": "along c", "isotope": "201Hg", "quadrupole_coupling_size_MHz": 22.3, "highest_NQR_line_MHz": 11.2}, "Sn": {"Vzz_1e21_V_per_m2": 3.48, "asymmetry": 0.0}, "Cl": {"Vzz_1e21_V_per_m2": -0.99, "asymmetry": 0.0, "isotope": "35Cl", "quadrupole_coupling_size_MHz": 1.96, "highest_NQR_line_MHz": 0.978}}}, "structure": {"cell": {"a": 4.159, "c": 31.742}, "sites": [["Hg", "6c", 0, 0, 0.1344], ["Sn", "3a", 0, 0, 0], ["Cl", "6c", 0, 0, 0.3817]], "relaxed_in": "r²SCAN+rVV10", "starting_structure": "a calculated one from the Alexandria database"}, "ground_state": {"method": "r²SCAN+rVV10", "program": "dft", "energy_above_hull_meV_per_atom": 165, "magnetic_order": "none"}, "run_times": {"this_property": ["r²SCAN+rVV10 single point with electric field gradients (5 atoms, 338 k-points): 19 s on 4 vCPUs (Intel Xeon)."]}}